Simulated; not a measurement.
{"material": "Two layers of InSe, parallel, in a vertical field", "series": ["Two layers of InSe, parallel: the vertical field changes"], "method": "Plane-wave PAW DFT in VASP, for free-standing layers, in r²SCAN+rVV10, rev-vdW-DF2 and LDA at 380 eV and 9×9 k-points. Each method's structures were relaxed with no field or carriers, and their atoms are held, so only the electrons respond. A uniform field is applied across the layers, with a dipole correction. The stated field is the one in the vacuum, which is D/ε₀, and is positive upward. HSE06 gives single points on the r²SCAN+rVV10 structures, at 350 eV and 6×6 k-points. Levels are generalised Kohn–Sham ones, on the mesh and the lines of symmetry, or for HSE06 on its mesh and at the main method's edges and valleys. There is no spin or spin–orbit coupling. Each layer's type of structure is assumed, and it may never have been made in that form. The FFT grids are set by hand, so that compared runs share them, and VASP warns wherever one is under its accurate size.", "definitions": "A stacking's letters are its planes' sites from the bottom, with capitals for the anions and a space between layers. Two layers are parallel if the sites run the same way from the first plane of each to its second. In the eclipsed stacking the facing anions lie over each other, and the hollow ones are a third and two thirds of the cell's long diagonal from it. The bridge lies midway between the hollows. The second hollow is the first's mirror image, and so has these gaps and energies, and the opposite steps, at the opposite fields. The potential's step is the electrostatic potential in the vacuum above less that below, and so is positive where the dipole points up. Here the applied field's own drop is taken out, so the step has the layers' own dipole and the induced one. The screened thickness is the step's slope against the field, which for a uniform slab is its thickness times 1 − 1/ε. A gap is null where it wasn't calculated, or where the vacuum's own levels come near the conduction edge. Each list runs over the stated points.", "known_errors": ["The response to a field wasn't checked against measurements. With no field, r²SCAN+rVV10's steps are 10% off measured ones in bilayers and 20% in thicker stacks, for BN and dichalcogenides. It puts MoS₂'s above those of WS₂, MoSe₂ and WSe₂, where the one study of all four puts it lowest.", "With the atoms held, the lattice's own response is missing.", "Band edges and gaps weren't checked against measurements. These methods' gaps, HSE06's included, are usually under a free layer's quasiparticle gap."], "fields_V_per_nm": [-2, -1, -0.4, 0, 0.4, 1, 2], "first hollow (AbbA BccB)": {"potential's_step_mV": {"r²SCAN+rVV10": [-2875.3, -1438.0, -575.9, -1.1, 573.7, 1435.8, 2873.2], "LDA": [-2920.1, -1466.9, -595.3, -14.1, 567.0, 1438.6, 2891.9], "HSE06": [-2854.1, null, null, 0.3, null, null, 2854.6]}, "screened_thickness_A": {"r²SCAN+rVV10": 14.37, "LDA": 14.53, "HSE06": 14.27}, "gap_eV": {"r²SCAN+rVV10": [1.475, 1.512, 1.524, 1.527, 1.526, 1.518, 1.485], "LDA": [1.046, 1.06, 1.066, 1.067, 1.067, 1.065, 1.055], "HSE06": [1.813, null, null, 1.869, null, null, 1.824]}}, "energies_meV_per_cell": {"the bridge over the first hollow (AbbA BccB)": {"r²SCAN+rVV10": [18.78, 18.83, 18.84, 18.84, 18.83, 18.81, 18.75], "LDA": [21.25, 21.23, 21.2, 21.16, 21.11, 21.02, 20.83]}}, "r²SCAN+rVV10_structure_of_the_first_hollow": {"cell_A": [[3.4685, -2.0026, 0.0], [3.4685, 2.0026, 0.0], [0.0, 0.0, 28.0]], "fractional_positions": {"Se": "0.0000 0.0000 0.2533; 0.0000 0.0000 0.4443; 0.3333 0.3333 0.5558; 0.3333 0.3333 0.7467", "In": "0.3333 0.3333 0.2990; 0.3333 0.3333 0.3986; 0.6667 0.6667 0.6014; 0.6667 0.6667 0.7010"}}, "run_times": ["r²SCAN+rVV10 relaxation in VASP, 3 runs (4 to 8 atoms): 139 to 788 s each on 8 vCPUs (AMD EPYC, Intel Xeon).", "r²SCAN+rVV10 relaxation in VASP (8 atoms): 843 s on 16 vCPUs (Intel Xeon).", "r²SCAN+rVV10 single point and bands in a field in VASP, 6 runs (8 atoms): 233 to 296 s each on 16 vCPUs (AMD EPYC).", "r²SCAN+rVV10 single point and bands in VASP (8 atoms): 263 s on 16 vCPUs (AMD EPYC).", "r²SCAN+rVV10 single point and bands in a field in VASP, 6 runs (8 atoms): 166 to 438 s each on 32 vCPUs (AMD EPYC, Intel Xeon).", "r²SCAN+rVV10 single point and bands in VASP (8 atoms): 210 s on 32 vCPUs (AMD EPYC).", "rev-vdW-DF2 relaxation in VASP, 3 runs (4 to 8 atoms): 170 to 248 s each on 8 vCPUs (AMD EPYC).", "rev-vdW-DF2 single point and bands in a field in VASP, 12 runs (8 atoms): 103 to 334 s each on 16 vCPUs (AMD EPYC, Intel Xeon).", "rev-vdW-DF2 single point and bands in VASP, 2 runs (8 atoms): 129 to 163 s each on 16 vCPUs (AMD EPYC, Intel Xeon).", "LDA relaxation in VASP, 3 runs (4 to 8 atoms): 49 to 325 s each on 8 vCPUs (AMD EPYC).", "LDA single point and bands in a field in VASP, 12 runs (8 atoms): 81 to 178 s each on 16 vCPUs (AMD EPYC, Intel Xeon).", "LDA single point and bands in VASP, 2 runs (8 atoms): 126 to 130 s each on 16 vCPUs (AMD EPYC).", "HSE06-D3(BJ) single point in VASP, 3 runs (8 atoms): 726 to 1,088 s each on 32 vCPUs (AMD EPYC)."]}